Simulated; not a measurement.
{"formula": "ZnGa2S4", "space_group": "P-42m", "property": "point defect", "of": {"defect": "Ga vacancy"}, "method": {"name": "HSE06 supercell at one k-point, with the atoms held where r²SCAN left them after a search in PBEsol, and corrected for its size", "program": "VASP 6.6.1, with our DFT code for the band gap and the permittivities, and pydefect 0.10.1 for the correction"}, "notes": ["Charges from +1 to −3 were calculated, in a supercell of 56 atoms whose images lie 10.8 Å apart. There, at one mean-value k-point, away from Γ, VASP relaxed 27 defect structures with PBEsol, and then, with r²SCAN, the best at each charge that the defect held. A relaxation stops, often at its first step in the second functional, once it is predicted to gain under 4 meV more in the first or 8 meV in the second, and that gain is counted. One that runs out of steps may have up to 50 meV left. The size correction (after Kumagai and Oba) uses a static permittivity of 8.5 to 9.1 by axis.", "At a charge of −1 or above, the vacancy's holes can bond the anions around it in many ways. So further starting structures brought those anions together, or moved one towards the empty site. The most promising new structures, if any, were also relaxed in r²SCAN, and count where it finds them clearly lower. A still lower one isn't ruled out.", "The remaining notes are on the crystal's structure and ground state.", "A real form can lie above another if it is made at high pressure or temperature. DFT can also misrank two forms, as r²SCAN puts rutile above anatase, and hcp Co above bcc.", "The gap in r²SCAN is typically 20 to 30% too narrow, by our tests."], "caution": "Some of these results are doubtful; see the notes after them.", "values": {"host_band_gap_eV": 3.17, "stable_charges": null, "transition_levels": [{"charges": "+1/-1", "above_valence_band_eV": 1.57, "below_conduction_band_eV": 1.6}, {"charges": "-1/-3", "above_valence_band_eV": null, "below_conduction_band_eV": null}]}, "structure": {"cell": {"a": 5.191, "c": 5.387}, "sites": [["Zn", "1a", 0, 0, 0], ["Ga", "2f", 0.5, 0, 0.5], ["S", "4n", 0.2621, 0.2621, 0.2453]], "relaxed_in": "r²SCAN", "starting_structure": "a calculated one from the Materials Project"}, "ground_state": {"method": "r²SCAN", "program": "our DFT code", "energy_above_hull_meV_per_atom": 9, "magnetic_order": "none"}, "notes_on_the_results": {"notes": ["VASP then ran HSE06 on five of the defect's structures and on the perfect cell, with the atoms held. Those are the states that were stable in r²SCAN or might become so, and the hybrid hasn't tested any other charge. The valence-band top is the perfect cell's highest level, moved by r²SCAN's step from its k-point to the true top, and the gap of 3.2 eV is HSE06's by our DFT code.", "The level (+1/−1) lies 1.57 eV above the valence-band top and 1.60 eV below the conduction-band bottom. It takes more than one electron at once (negative U), and there the charge 0 lies 0.16 eV higher.", "At a charge of −3, its 4 nearest S (at first 2.29 Å away) move by under 0.05 Å on average. At a charge of −1, its 4 nearest S (at first 2.29 Å away) move by up to 0.1 Å outwards and 0.6 Å inwards, and two S have formed a bond of 2.09 Å. At a charge of +1, its 4 nearest S (at first 2.29 Å away) move about 0.5 Å inwards, and 4 atoms have between them formed 2 S–S bonds of 2.09 Å.", "The study in r²SCAN has these doubts, which the hybrid hasn't tested. With the Fermi level at the conduction-band bottom, Zn on Ga's site and a distant vacancy of Zn together may cost less, so there this vacancy may turn into such a pair.", "HSE06 often makes so wide a gap too narrow, by a few tenths of an eV or, in the widest, by over 2 eV, so levels may lie further from one edge or both than is given, and one just inside the true gap may be missed.", "Separate calculations, on this crystal or similar ones, suggest that, at a charge of −2 or −3, the vacancy may have a lower structure than this search found, in which an atom of another element has left its own site for the empty one. So the values that this is estimated to change most aren't given, and others may be off by some tenths of an eV. The other values and notes are for the structures that were found, which may persist behind a barrier that wasn't calculated.", "The remaining notes are on the crystal's structure and ground state.", "The crystal lies 9 meV per atom above another structure of this formula, one from the Materials Project in space group I-4."], "on_the_method": {"known_error": "This sort of defect wasn't checked systematically, but donors' levels deeper than 0.1 eV were 0.3 eV from measured ones on average, and anion vacancies' 0.5 eV."}}, "run_times": {"this_property": ["Our DFT code, r²SCAN single point (7 atoms, 54 k-points): 8 s on 4 vCPUs (Intel Xeon).", "Our DFT code, HSE06 single point with band energies, 2 runs (7 atoms, 54 k-points): 19 s (bands at 1 k-point) and 43 s (bands at 4 k-points) on 16 vCPUs (Intel Xeon).", "Our DFT code, r²SCAN single point with band energies (7 atoms, 128 k-points, bands at 4 k-points): 9 s on 4 vCPUs (Intel Xeon).", "Our DFT code, r²SCAN DFPT Γ-point phonons, permittivity and Born charges with their ground state (7 atoms, 96 k-points, further k-points of its own for the field's response): 44 s on 4 vCPUs (AMD EPYC 9R45).", "pydefect, finite-size charge corrections, 30 runs: 2 to 3 s each on 4 vCPUs, summing to 67 s.", "Its runs, timed or not, include those on the perfect crystal, and the semilocal search for the defect's structures."]}}